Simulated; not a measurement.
{"film": "Mo", "face": "Mo(321)", "precursor": "MoO2(acac)2", "co_reactants": ["NH3"], "abbreviations": {"Hacac": "acetylacetone (enol), C5H8O2", "acac": "acetylacetonate, C5H7O2"}, "about": "A calculated cycle of thermal atomic layer deposition (ALD), in growth on one face of the film itself, so it says nothing of nucleation on another material. Its values are calculated, and use a measurement only where they say so. The precursor and the process may never have been tried, and volatility wasn't calculated. * marks an adsorbed species, (g) a gas and (s) a solid. Formulas show which atoms are joined, and no multiple bonds.", "caveat": "In rev-vdW-DF2's tests of this slab with Cl, CO and an adatom, a finer k-mesh than the energies' moved an energy of adsorption by up to 0.02 eV (0.9%), a wider cell (where the site was the same) by 0.010 eV (0.5%), and more held layers by 0.007 eV (0.4%), where the percentages are of those energies' mean size.", "series": ["Thermal ALD on Mo(321) with NH3, in which the metal's precursor changes", "Thermal ALD on Mo(321) from MoO2(acac)2, in which the co-reactant changes", "Thermal ALD from MoO2(acac)2 and NH3, in which the film or its face changes"], "conditions": "MoO2(acac)2 at 10 Pa for 2 s, then NH3 at 100 Pa for 10 s, each followed by 5 s in vacuum.", "method": {"slab": "The slab was cut from the crystal at rev-vdW-DF2's lattice (a = 3.149 Å), and is 8.2 Å thick, with its lowest 45% of atoms held. It has narrow (110) terraces, between close-packed steps.", "dft": "Plane-wave PAW DFT in our DFT code. Each adsorbed fragment and each step was calculated alone on a slab about 11 to 14 Å wide. Learned potentials proposed poses and paths, and rev-vdW-DF2 gave the structures and the adsorbates' harmonic vibrations. r²SCAN+rVV10, optB88-vdW and RPBE are single points on those. optB88-vdW is close kin to rev-vdW-DF2, so their agreement shows little. RPBE has no dispersion, and can leave a molecule unbound on those structures, which acts as a false barrier to its landing, so its kinetics means little for bulky precursors.", "network": "The steps were listed by rule: the loss of each ligand, the scissions of small fragments, chosen transfers of H and of ligands, and the ways to volatile products. A step outside that list may be faster. A metal complex or silane that any of our cycles doses is taken only in the pose in which it lands, even where a step makes it on the face. Some have a form that is lower by 0.2 to about 2 eV, so such a step can be far too slow. A larger ligand breaks down only by the one or two routes that a rough search with the learned potential PET-MAD found easiest, and takes H in one order. That choice matters: for one Ru precursor, adding other cycles' carbon fragments cut the growth 7 to 600 times, and the precursor's own deposition thousands of times.", "rates": "Harmonic transition-state theory, on the adsorbates' own modes less a saddle's lowest, with those under 50 cm⁻¹ raised to that, and ideal gases with their full entropy. There's no tunnelling, and equivalent paths count once. Diffusion and a molecule's landing in its adsorbed state are assumed to have no barrier. An atom joins or leaves a solid, with no barrier, as a bare adatom. On a flat face a lone one usually lies well above the solid, so the last ligand may leave more easily at a real step or island. A metal atom can also do so with one of the face's O, as at a kink, and in a further run with one halogen. Either can give etching, which may or may not be real. Where DFT's layers of a compound film's own elements, or of Al or Zn, gather into islands, atoms also pass straight between those and the solids, which can speed etching as well as growth, though a step's values are a lone adatom's. Other atoms first have to leave theirs.", "simulation": "Our own mean-field rate equations, with 15 sites a nm² and nothing fitted to measurements, ran from the clean face for up to 100 cycles. Residues can go on building up for thousands, so even a growth that isn't marked as still changing may later fall, or stop. By-products never return, one with a metal, Si or B but no C or H leaves no faster than its vapour pressure in that functional allows (where it isn't also a reactant, and the calculated solids and 100 Pa of O2 can make it up; RPBE's is often many powers of ten above the others', and can give false etching), and the face keeps its structure. In a cycle, residues stay on top and block the face, and a solid that their chemical potentials favour is only noted. The precursor was also run by itself, on the steps that all its cycles on this face share, and once more with its metal's carbides, nitrides, oxides and phosphides free to grow and one atomic layer of the film within reach. Any carbon of its own can also become graphite, with no barrier, in a third such run, and in no other. In those three its own O, and its N except on a nitride, are crowded as its other fragments are. No other solid has a surface of its own, so the model can miss the growth of an oxide that ends a real window. The cycles ended sooner only where they repeated exactly, or were very slow to integrate. Any others are marked as still changing if their deposit varied by over 5% plus 0.005 atoms a nm² in the last 30, unless they swing. A swing's mean can depend on the time steps. Bare foreign adatoms that are under 1e-20 a site name no solid, unless the face also holds islands of them, or bare carbon chains.", "crowding": "A fragment's binding weakens as in DFT's layers of it, or of one with the same two or more atoms other than H, and steeply beyond the densest, which a small cell can make too sharp for a large ligand. Any other, and NH3, is raised by the layer's spreading pressure times its van der Waals footprint, and if it's volatile by at most its binding. Any attraction in DFT's layers is left out, unless single atoms gather into islands. A gas with a calculated vapour pressure counts as volatile above 1e-4 Pa, a sharp switch that can itself start or stop the growth. Only this cycle's own layers lend their curves, so another cycle on this face may crowd the same fragment differently. A molecule that may lie on top of the layer takes almost no room, so one that evaporates slowly can pile up past a layer. A metal complex's saddle is raised as its reactants are, and any other by the mean of its two sides. There are no hydrogen bonds between unlike species, so NH3 and H2O are hindered too much. In 5678 of our rev-vdW-DF2 calculations of a fragment or a saddle in a layer of another, made after this rule was chosen, the mean rise was 0.52 eV, and 0.80 eV by this rule, whose mean error was 0.50 eV (77% of the rises' mean size). 40% of those layers were of O, CO, Cl or F, and 75% on pure metals. A full layer can jam, since a step's products need their whole size in it, which can give a false lack of growth. Growth can be very sensitive to those sizes: making one residue 7% smaller cut one cycle's a hundredfold, and giving fragments that differ only in H their own sizes, in place of one, moved some onsets by over 200 K, in several functionals alike. The model also assumes that H crowds only H, that bare metal atoms crowd only each other, that a co-reactant's own O, N, halogen, Si, B, Al or Zn species crowd only each other (but for O beside a halide or oxide precursor), and that all the rest crowd each other. In DFT's layers those groups do crowd each other. The assumption stands in for a real layer's defects and for reactions on top of it, so the groups' amounts can add up to more than a real face holds. One further run has a single group. Where a layer was calculated in two cells, and its lone fragment binds more strongly in the wider one than in the narrower, that gain is left out, as is any smaller repulsion."}, "checks_against_measurements": ["This model missed our pass mark against published processes (70% of each outcome right, and temperatures within 50 K, better than guessing their median and 75% in order). So did an earlier version, whose cases guided its changes. It ran at its own doses, on flat faces, and is fitted to no case, but wasn't built blind to any. Growth counted, self-limited or not, at any temperature that the paper tried, unless one foreign solid stayed favoured. The figures are rev-vdW-DF2's. Its new cases are too few for a pass. Of 6 processes that grew the metal, it grew it in 3, but all of those are just old cases with one more dose. In 6 that grew an oxide or a nitride, it grew no metal, but nothing else either. For 7 precursors, its temperatures of decomposition were a mean 219 K from the published ones (42% of the absolute temperature; +162 K with its sign), or 120 K (23%; +40 K) if their carbon can become graphite, against 85 K for guessing their median. Many of the published ones are only upper bounds, and one is disputed. On the old cases, which are no test of the changes, it grew the metal in 19 of the 24 that did (RPBE in 4, and rev-vdW-DF2 in 2 if every adsorbate crowds every other), and wrongly in 3 of the 11 that didn't. It was off by 78 K (16%; +58 K) in 18 lowest reported temperatures of growth, against 47 K for guessing, and by 267 K (50%; +255 K) in 8 of decomposition, or 126 K (24%; +37 K) with graphite, against 86 K. Temperatures outside 50 to 650 °C count as those ends, and without graphite 9 of the 15 precursors didn't decompose below 650 °C. Most of the processes that grew the metal burn the ligands of Ru, Rh or Ir, and none confirms the model's growth from a chloride, or of a silicide or an aluminide.", "Against the tabulated enthalpies of 26 whole reactions of 12 precursors (halides, carbonyls and RuO₄), for each molecule of precursor, the mean absolute error was 1.57 eV (47% of the mean size) in rev-vdW-DF2, 1.59 (47%) in r²SCAN+rVV10, 1.94 (57%) in optB88-vdW and 1.76 (52%) in RPBE. Every one was too far uphill in every method, so the methods' spread doesn't show this error. VASP repeated three of them in all but RPBE, and was a further 0.05 to 0.36 eV uphill (2% to 13% of the error). In rev-vdW-DF2, 93 differences between them of over 0.3 eV (5.1 on average) were 15% off, and 95% had the right sign. So rev-vdW-DF2 missed our pass mark (0.5 eV and 15%). For 3 that burn two precursors' ligands, the mean absolute error was 5.53 eV (8.9% of the mean size) in rev-vdW-DF2, 4.46 (7.1%) in r²SCAN+rVV10, 5.67 (9.1%) in optB88-vdW and 4.88 (7.8%) in RPBE. So rev-vdW-DF2 missed our pass mark (the same).", "Against 15 barriers of small molecules on Ru, Rh, Ir and NiAl, derived from measurements (three are those of functionals that match molecular beams, one of them RPBE), the mean absolute error was 0.41 eV (46% of the mean size) in rev-vdW-DF2, 0.50 (55%) in r²SCAN+rVV10, 0.35 (39%) in optB88-vdW and 0.16 (18%) in RPBE. On average rev-vdW-DF2 put the 7 from the gas 0.56 eV (77%) too low, the 5 splittings on the surface 0.29 eV (31%) too low and the 3 recombinations 0.28 eV (22%) too high. In rev-vdW-DF2, 29 differences between them of over 0.2 eV (0.87 on average) were 58% off, and 86% had the right sign. So rev-vdW-DF2 missed our pass mark (0.2 eV and 25%, with differences under 50% off and 85% right in sign). RPBE met it. Trends between faces are barely tested. No measured case had a halogen, a precursor or a large ligand, or was on Mo or a silicide.", "Against 9 binding energies of H, O and small molecules on Ru, Rh and Ir, derived from measurements, the mean absolute error was 0.33 eV (29% of the mean size) in rev-vdW-DF2, 0.49 (43%) in r²SCAN+rVV10, 0.33 (29%) in optB88-vdW and 0.29 (25%) in RPBE. In rev-vdW-DF2, all of them were too strong. RPBE's error is mostly that of NH₃ and two alkanes, which it binds too weakly or not at all. In rev-vdW-DF2, 7 differences between them of over 0.2 eV (0.61 on average) were 25% off, and 100% had the right sign. So rev-vdW-DF2 missed our pass mark (0.2 eV and 25%, with differences under 50% off and 85% right in sign). Trends between faces are barely tested. No measured case had a halogen, a precursor or a large ligand, or was on Mo or a compound."], "this_network": {"fragments": 105, "steps": {"with a saddle": 195, "with no saddle on their lowest proposed path": 6, "with an estimated top": 5}, "layers": 17}, "how_steps_are_given": "Each functional's list is the reaction energy and the barrier (electronic, in eV), and log10 of the rate constant per second at 200, 300 and 400 °C. All are for the bare face, and count from reactants that lie apart, so crowding changes them. A rate is the constant times each reactant's coverage, and a landing's is for one site at its dose's pressure. The bonds and the prefactor are rev-vdW-DF2's, and the prefactor goes with the electronic barrier at 300 °C. The lists of fastest steps rank only scissions, chosen transfers and desorption, and not additions or most other reverse steps, which may be faster.", "cycle": {"simulation": "rev-vdW-DF2's at 550 °C", "outcome": "self-limited growth, with solid C favoured", "its last cycle's balance for each Mo atom, to two figures, without traces but with side reactions, which an endless supply of gas can make huge": "MoO2(acac)2(g) + 50000 NH3(g) → Mo(s) + 4 HCN(g) + 6 CO(g) + 74000 H2(g) + 25000 N2(g)", "route": "One closed route along that cycle's net flows, for one unit of Mo. Others run beside it, so its net reaction needn't be the balance.", "net": {"reaction": "MoO2(acac)2(g) + 4 NH3(g) → Mo(s) + 4 HCN(g) + 6 CO(g) + 11 H2(g)", "electronic energy, and free energy at 200, 300 and 400 °C with each gas at 1 bar, in eV": {"rev-vdW-DF2": [19.08, 5.61, 3.4, 1.16], "r²SCAN+rVV10": [20.99, 7.53, 5.31, 3.08], "optB88-vdW": [18.55, 5.08, 2.86, 0.63], "RPBE": [16.85, 3.39, 1.17, -1.06]}, "agreement": "The functionals agree on the sign at 300 °C, where they differ by up to 4.14 eV, or 130% of its mean size.", "by_other_methods": {"about": "Enthalpy at 298 K, partly from measurement. The gases and the solid's free atoms are in each method, in Gaussians, with rev-vdW-DF2's vibrations. The atoms condense by their elements' measured enthalpies of sublimation (CRC Handbook, 2000), and a compound forms from its elements in rev-vdW-DF2. It has no spin–orbit coupling, whose lowering of a heavy atom would put deposition further downhill. No rate or simulation uses it. Against the tabulated enthalpies of 12 reductions of gaseous halides and oxides by H₂, the mean absolute error was 0.46 eV (20% of the mean size) in ωB97M-V, 0.55 (23%) in ωB97M(2) and 0.35 (15%) in CCSD(T). So ωB97M-V missed our pass mark (0.5 eV and 15%). On the 26 reactions by which the slabs' methods were checked, the mean absolute error was 0.72 eV (21% of the mean size) in ωB97M-V, 0.85 (25%) in ωB97M(2) and 0.32 (9.4%) in CCSD(T). On the 3 that burn ligands, the mean absolute error was 1.68 eV (2.7% of the mean size) in ωB97M-V, 1.68 (2.7%) in ωB97M(2) and 0.32 (2.1%) in CCSD(T) (on the 1 that gave a value). No scored case had Rh or Ir.", "enthalpy_at_25_°C_eV": {"CCSD(T)": 12.91, "ωB97M-V": 13.43, "ωB97M(2)": 13.83}}}, "doses": [{"dose": "MoO2(acac)2", "sum": "MoO2(acac)2(g) → Mo(s) + 6 CO(g) + 7 H2(g) + 4 C*", "steps": [{"step": "MoO2(acac)2(g) → MoO2(acac)2*", "rev-vdW-DF2": [-7.17, 0.0, 3.7, 3.6, 3.6], "r²SCAN+rVV10": [-8.0, 0.0, 3.7, 3.6, 3.6], "optB88-vdW": [-6.97, 0.0, 3.7, 3.6, 3.6], "RPBE": [-3.54, 0.0, 3.7, 3.6, 3.6]}, {"step": "MoO2(acac)2* → MoO2(acac)* + acac*", "note": "Its lowest proposed path had no saddle. Any further barrier is the height of a pose on that path over the lowest one.", "rev-vdW-DF2": [-1.91, 7.7, 8.7, 9.4], "r²SCAN+rVV10": [-2.15, 0.55, 6.6, 7.8, 8.7], "optB88-vdW": [-1.71, 0.23, 10.0, 10.6, 11.1], "RPBE": [-1.48, 0.0, 13.0, 13.1, 13.1], "log10_prefactor": 12.6}, {"step": "MoO2(acac)* → MoO(acac)* + O*", "rev-vdW-DF2": [-0.87, 0.28, 9.9, 10.5, 10.8], "r²SCAN+rVV10": [-0.92, 0.32, 9.6, 10.2, 10.6], "optB88-vdW": [-0.94, 0.25, 10.2, 10.7, 11.0], "RPBE": [-0.99, 0.11, 11.8, 12.0, 12.1], "bonds_at_the_saddle": "Mo–O 2.62 Å", "log10_prefactor": 13.0}, {"step": "MoO(acac)* → MoO* + acac*", "rev-vdW-DF2": [0.17, 0.67, 6.0, 7.3, 8.2], "r²SCAN+rVV10": [0.23, 0.77, 4.9, 6.4, 7.4], "optB88-vdW": [0.18, 0.54, 7.3, 8.4, 9.2], "RPBE": [-0.06, 0.21, 10.9, 11.4, 11.7], "bonds_at_the_saddle": "Mo–C 3.02 Å", "log10_prefactor": 13.2}, {"step": "acac* → CH3C(O)CHC(CH2)O* + H*", "times": "2", "rev-vdW-DF2": [-0.64, 0.38, 10.0, 10.5, 10.9], "r²SCAN+rVV10": [-0.77, 0.36, 10.1, 10.6, 11.0], "optB88-vdW": [-0.58, 0.42, 9.6, 10.2, 10.6], "RPBE": [-0.47, 0.53, 8.4, 9.2, 9.8], "bonds_at_the_saddle": "C–H 1.46 Å", "log10_prefactor": 13.8}, {"step": "CH3C(O)CHC(CH2)O* → CH2C(O)CHC(CH2)O* + H*", "times": "2", "rev-vdW-DF2": [-0.37, 0.55, 7.9, 8.8, 9.3], "r²SCAN+rVV10": [0.56, 7.8, 8.6, 9.2], "optB88-vdW": [-0.36, 0.6, 7.4, 8.3, 9.0], "RPBE": [-0.2, 0.75, 5.7, 6.9, 7.8], "bonds_at_the_saddle": "C–H 1.46 Å", "log10_prefactor": 13.6}, {"step": "CH2C(O)CHC(CH2)O* → CH2C(O)CHC(CH)O* + H*", "times": "2", "rev-vdW-DF2": [-0.73, 0.47, 9.5, 10.0, 10.5], "r²SCAN+rVV10": [-0.85, 0.46, 9.6, 10.2, 10.6], "optB88-vdW": [-0.66, 0.58, 8.3, 9.1, 9.6], "RPBE": [-0.54, 0.72, 6.8, 7.8, 8.6], "bonds_at_the_saddle": "C–H 1.56 Å", "log10_prefactor": 14.2}, {"step": "CH2C(O)CHC(CH)O* → CH2C(O)CHC(C)O* + H*", "times": "2", "rev-vdW-DF2": [-0.62, 0.3, 10.9, 11.4, 11.7], "r²SCAN+rVV10": [-0.69, 0.31, 10.8, 11.2, 11.5], "optB88-vdW": [-0.65, 0.33, 10.5, 11.0, 11.4], "RPBE": [-0.66, 0.32, 10.7, 11.2, 11.5], "bonds_at_the_saddle": "C–H 1.50 Å", "log10_prefactor": 14.0}, {"step": "CH2C(O)CHC(C)O* → CH2C(O)CC(C)O* + H*", "times": "2", "rev-vdW-DF2": [-0.05, 1.07, 3.6, 5.3, 6.5], "r²SCAN+rVV10": [-0.11, 1.12, 3.1, 4.9, 6.1], "optB88-vdW": [0.12, 1.28, 1.3, 3.4, 4.9], "RPBE": [0.12, 1.29, 1.2, 3.3, 4.8], "bonds_at_the_saddle": "C–H 1.61 Å", "log10_prefactor": 14.7}, {"step": "CH2C(O)CC(C)O* → CHC(O)CC(C)O* + H*", "times": "2", "rev-vdW-DF2": [-0.58, 0.39, 10.1, 10.7, 11.0], "r²SCAN+rVV10": [-0.66, 0.4, 10.0, 10.6, 11.0], "optB88-vdW": [-0.6, 0.44, 9.6, 10.2, 10.7], "RPBE": [-0.62, 0.4, 10.0, 10.5, 10.9], "bonds_at_the_saddle": "C–H 1.54 Å", "log10_prefactor": 14.1}, {"step": "CHC(O)CC(C)O* → CC(O)CC(C)O* + H*", "times": "2", "rev-vdW-DF2": [0.08, 0.91, 5.1, 6.5, 7.5], "r²SCAN+rVV10": [0.01, 0.92, 5.0, 6.4, 7.5], "optB88-vdW": [0.08, 1.01, 4.1, 5.7, 6.8], "RPBE": [0.03, 0.98, 4.4, 6.0, 7.1], "bonds_at_the_saddle": "C–H 1.64 Å", "log10_prefactor": 14.6}, {"step": "CC(O)CC(C)O* → CC(C)O* + CCO*", "times": "2", "rev-vdW-DF2": [-0.15, 1.2, 1.5, 3.7, 5.2], "r²SCAN+rVV10": [-0.18, 1.2, 1.6, 3.7, 5.2], "optB88-vdW": [-0.11, 1.28, 0.7, 2.9, 4.5], "RPBE": [-0.25, 1.19, 1.7, 3.8, 5.3], "bonds_at_the_saddle": "C–C 2.17 Å", "log10_prefactor": 14.2}, {"step": "CC(C)O* → CCO* + C*", "times": "2", "rev-vdW-DF2": [-0.25, 1.03, 3.2, 5.0, 6.3], "r²SCAN+rVV10": [-0.33, 1.06, 2.8, 4.7, 6.1], "optB88-vdW": [-0.31, 1.03, 3.2, 5.0, 6.3], "RPBE": [-0.34, 0.98, 3.7, 5.5, 6.7], "bonds_at_the_saddle": "C–C 2.15 Å", "log10_prefactor": 14.1}, {"step": "CCO* → CO* + C*", "times": "4", "rev-vdW-DF2": [0.04, 0.85, 4.3, 5.8, 6.9], "r²SCAN+rVV10": [0.06, 0.98, 2.9, 4.7, 6.0], "optB88-vdW": [0.04, 0.85, 4.3, 5.8, 6.9], "RPBE": [0.0, 0.85, 4.3, 5.9, 6.9], "bonds_at_the_saddle": "C–C 1.98 Å", "log10_prefactor": 13.3}, {"step": "MoO* → Mo(s) + O*, as at a kink, with no saddle by assumption", "reaction_energy_eV": {"rev-vdW-DF2": -0.34, "r²SCAN+rVV10": -0.37, "optB88-vdW": -0.3, "RPBE": -0.28}}, {"step": "C* + O* → CO*", "times": "2", "rev-vdW-DF2": [1.35, 1.9, -6.9, -3.4, -0.9], "r²SCAN+rVV10": [1.5, 2.06, -8.6, -4.8, -2.1], "optB88-vdW": [1.36, 1.9, -6.9, -3.4, -0.9], "RPBE": [1.21, 1.83, -6.2, -2.8, -0.4], "bonds_at_the_saddle": "C–O 1.81 Å", "log10_prefactor": 13.3}, {"step": "CO* → CO(g)", "times": "6", "rev-vdW-DF2": [2.23, 2.23, -7.3, -3.2, -0.4], "r²SCAN+rVV10": [2.42, 2.42, -9.3, -4.9, -1.8], "optB88-vdW": [2.12, 2.12, -6.1, -2.3, 0.4], "RPBE": [1.59, 1.59, -0.5, 2.4, 4.4], "log10_prefactor": 16.4}, {"step": "2 H* → H2*", "times": "7", "rev-vdW-DF2": [1.09, 1.13, 1.6, 3.8, 5.3], "r²SCAN+rVV10": [1.22, 1.23, 0.1, 2.6, 4.3], "optB88-vdW": [1.1, 1.15, 1.4, 3.6, 5.1], "RPBE": [1.1, 1.13, 1.5, 3.7, 5.2], "bonds_at_the_saddle": "H–H 1.11 Å", "log10_prefactor": 13.7}, {"step": "H2* → H2(g)", "times": "7", "rev-vdW-DF2": [0.44, 0.44, 10.3, 11.0, 11.5], "r²SCAN+rVV10": [0.57, 0.57, 8.9, 9.9, 10.5], "optB88-vdW": [0.41, 0.41, 10.6, 11.3, 11.8], "RPBE": [0.27, 0.27, 12.1, 12.5, 12.8], "log10_prefactor": 14.9}]}, {"dose": "NH3", "sum": "4 NH3(g) + 4 C* → 4 HCN(g) + 4 H2(g)", "steps": [{"step": "NH3(g) → NH3*", "times": "4", "rev-vdW-DF2": [-1.19, 0.0, 5.3, 5.2, 5.2], "r²SCAN+rVV10": [-1.3, 0.0, 5.3, 5.2, 5.2], "optB88-vdW": [-1.19, 0.0, 5.3, 5.2, 5.2], "RPBE": [-0.76, 0.0, 5.3, 5.2, 5.2]}, {"step": "NH3* → NH2* + H*", "times": "4", "rev-vdW-DF2": [-1.3, 0.65, 6.8, 7.7, 8.4], "r²SCAN+rVV10": [-1.47, 0.62, 7.0, 7.9, 8.5], "optB88-vdW": [-1.31, 0.68, 6.4, 7.4, 8.1], "RPBE": [-1.24, 0.74, 5.8, 6.9, 7.6], "bonds_at_the_saddle": "N–H 1.37 Å", "log10_prefactor": 13.4}, {"step": "NH2* → NH* + H*", "times": "4", "rev-vdW-DF2": [-0.4, 1.03, 3.7, 5.3, 6.4], "r²SCAN+rVV10": [-0.48, 1.09, 3.0, 4.7, 5.9], "optB88-vdW": [-0.38, 1.11, 2.7, 4.5, 5.8], "RPBE": [-0.27, 1.25, 1.3, 3.4, 4.8], "bonds_at_the_saddle": "N–H 1.34 Å", "log10_prefactor": 14.3}, {"step": "NH* → H* + N*", "times": "4", "rev-vdW-DF2": [-0.26, 0.97, 4.3, 5.8, 6.9], "r²SCAN+rVV10": [-0.31, 1.05, 3.4, 5.1, 6.3], "optB88-vdW": [-0.27, 1.03, 3.6, 5.3, 6.5], "RPBE": [-0.29, 1.04, 3.6, 5.2, 6.4], "bonds_at_the_saddle": "N–H 1.43 Å", "log10_prefactor": 14.4}, {"step": "C* + N* → CN*", "times": "4", "rev-vdW-DF2": [0.22, 1.32, -1.1, 1.4, 3.1], "r²SCAN+rVV10": [0.23, 1.45, -2.4, 0.3, 2.2], "optB88-vdW": [0.23, 1.33, -1.1, 1.4, 3.1], "RPBE": [0.24, 1.38, -1.7, 0.9, 2.7], "bonds_at_the_saddle": "C–N 2.05 Å", "log10_prefactor": 13.0}, {"step": "CN* + H* → HCN*", "times": "4", "rev-vdW-DF2": [0.42, 0.97, 2.9, 4.7, 5.9], "r²SCAN+rVV10": [0.51, 1.06, 1.9, 3.9, 5.2], "optB88-vdW": [0.43, 1.03, 2.2, 4.1, 5.4], "RPBE": [0.35, 1.03, 2.2, 4.1, 5.4], "bonds_at_the_saddle": "C–H 1.46 Å", "log10_prefactor": 13.2}, {"step": "HCN* → HCN(g)", "times": "4", "rev-vdW-DF2": [3.2, 3.2, -16.6, -10.7, -6.6], "r²SCAN+rVV10": [3.5, 3.5, -19.8, -13.4, -8.9], "optB88-vdW": [3.05, 3.05, -15.0, -9.4, -5.5], "RPBE": [2.45, 2.45, -8.6, -4.1, -1.0], "log10_prefactor": 17.4}, {"step": "2 H* → H2*", "times": "4", "values": "as above"}, {"step": "H2* → H2(g)", "times": "4", "values": "as above"}]}]}, "competing_reactions": {"fastest_steps_of_each_reactant_and_ligand": {"MoO2(acac)2*": [{"step": "MoO2(acac)2* → MoO(acac)2* + O*", "rev-vdW-DF2": [-1.41, 0.14, 10.9, 11.1, 11.3], "r²SCAN+rVV10": [-1.65, 0.14, 10.8, 11.1, 11.3], "optB88-vdW": [-1.26, 0.15, 10.8, 11.0, 11.2], "RPBE": [-0.81, 0.15, 10.7, 11.0, 11.2], "bonds_at_the_saddle": "Mo–O 3.33 Å", "log10_prefactor": 12.3}, {"step": "MoO2(acac)2* → MoO2(acac)* + acac*", "values": "as above"}, {"step": "MoO2(acac)2* → MoO2(CH3C(O)CHC(CH2)O)(acac)* + H*", "rev-vdW-DF2": [-1.48, 0.59, 7.7, 8.6, 9.3], "r²SCAN+rVV10": [-1.71, 0.5, 8.6, 9.4, 9.9], "optB88-vdW": [-1.28, 0.62, 7.3, 8.3, 9.1], "RPBE": [-0.7, 0.42, 9.5, 10.1, 10.6], "bonds_at_the_saddle": "C–H 1.40 Å", "log10_prefactor": 13.8}, {"step": "MoO2(acac)2* → MoO2(acac)2(g)", "rev-vdW-DF2": [7.17, 7.17, -55.4, -41.9, -32.5], "r²SCAN+rVV10": [8.0, 8.0, -64.3, -49.3, -38.8], "optB88-vdW": [6.97, 6.97, -53.3, -40.2, -31.0], "RPBE": [3.54, 3.54, -16.8, -10.0, -5.3], "log10_prefactor": 21.1}], "NH3*": [{"step": "NH3* + N* → NH2* + NH*", "rev-vdW-DF2": [-1.04, 0.44, 8.8, 9.3, 9.7], "r²SCAN+rVV10": [-1.16, 0.51, 8.0, 8.6, 9.1], "optB88-vdW": [-1.04, 0.46, 8.6, 9.1, 9.6], "RPBE": [-0.95, 0.64, 6.7, 7.6, 8.2], "bonds_at_the_saddle": "N–H 1.26 Å, N–H 1.36 Å", "log10_prefactor": 13.2}, {"step": "NH3* → NH2* + H*", "values": "as above"}, {"step": "NH3* + O* → NH2* + OH*", "rev-vdW-DF2": [-0.52, 0.64, 6.6, 7.5, 8.2], "r²SCAN+rVV10": [-0.62, 0.62, 6.8, 7.7, 8.4], "optB88-vdW": [-0.53, 0.67, 6.3, 7.3, 8.0], "RPBE": [-0.58, 0.61, 7.0, 7.8, 8.5], "bonds_at_the_saddle": "N–H 1.37 Å, H–O 1.25 Å", "log10_prefactor": 13.2}, {"step": "NH3* → NH3(g)", "rev-vdW-DF2": [1.19, 1.19, 3.4, 5.4, 6.7], "r²SCAN+rVV10": [1.3, 1.3, 2.2, 4.4, 5.9], "optB88-vdW": [1.19, 1.19, 3.4, 5.3, 6.7], "RPBE": [0.76, 0.76, 7.9, 9.1, 9.9], "log10_prefactor": 15.8}], "acac*": [{"step": "acac* → CH3C(O)CHC(CH2)O* + H*", "values": "as above"}, {"step": "acac* + NH3* → Hacac* + NH2*", "rev-vdW-DF2": [-0.03, 0.89, 3.5, 4.9, 5.9], "r²SCAN+rVV10": [-0.1, 0.88, 3.6, 5.0, 6.0], "optB88-vdW": [-0.08, 0.89, 3.4, 4.8, 5.9], "RPBE": [-0.22, 1.07, 1.5, 3.3, 4.5], "bonds_at_the_saddle": "N–H 1.39 Å, O–H 1.21 Å", "log10_prefactor": 12.7}, {"step": "acac* + O* → CH3C(O)CHC(CH2)O* + OH*", "rev-vdW-DF2": [0.14, 1.26, 0.3, 2.5, 4.1], "r²SCAN+rVV10": [0.08, 1.33, -0.5, 1.9, 3.6], "optB88-vdW": [0.2, 1.14, 1.6, 3.6, 5.0], "RPBE": [0.19, 1.04, 2.6, 4.4, 5.7], "bonds_at_the_saddle": "C–H 1.46 Å, H–O 1.19 Å", "log10_prefactor": 13.6}]}, "the_precursor_alone": {"about": "One dose and purge of the precursor on the clean face at 400 °C, in rev-vdW-DF2's simulation.", "gases_given_off_less_taken_up_per_nm2": {"H2(g)": 15, "CO(g)": 12, "MoO2(acac)2(g)": -2.1}, "left_on_each_nm2": {"C*": 5.3, "C2*": 1.9, "O*": 0.85}, "one_of_its_routes": "MoO2(acac)2(g) → Mo(s) + 6 CO(g) + 7 H2(g) + 4 C*", "steps": [{"step": "MoO2(acac)2(g) → MoO2(acac)2*", "values": "as above"}, {"step": "MoO2(acac)2* → MoO2(acac)* + acac*", "values": "as above"}, {"step": "MoO2(acac)* → MoO(acac)* + O*", "values": "as above"}, {"step": "MoO(acac)* → MoO* + acac*", "values": "as above"}, {"step": "acac* → CH3C(O)CHC(CH2)O* + H*", "times": "2", "values": "as above"}, {"step": "CH3C(O)CHC(CH2)O* → CH2C(O)CHC(CH2)O* + H*", "times": "2", "values": "as above"}, {"step": "CH2C(O)CHC(CH2)O* → CH2C(O)CHC(CH)O* + H*", "times": "2", "values": "as above"}, {"step": "CH2C(O)CHC(CH)O* → CH2C(O)CHC(C)O* + H*", "times": "2", "values": "as above"}, {"step": "CH2C(O)CHC(C)O* → CH2C(O)CC(C)O* + H*", "times": "2", "values": "as above"}, {"step": "CH2C(O)CC(C)O* → CHC(O)CC(C)O* + H*", "times": "2", "values": "as above"}, {"step": "CHC(O)CC(C)O* → CC(O)CC(C)O* + H*", "times": "2", "values": "as above"}, {"step": "CC(O)CC(C)O* → CC(C)O* + CCO*", "times": "2", "values": "as above"}, {"step": "CC(C)O* → CCO* + C*", "times": "2", "values": "as above"}, {"step": "CCO* → CO* + C*", "times": "4", "values": "as above"}, {"step": "MoO* → Mo(s) + O*, as at a kink, with no saddle by assumption", "values": "as above"}, {"step": "C* + O* → CO*", "times": "2", "values": "as above"}, {"step": "CO* → CO(g)", "times": "6", "values": "as above"}, {"step": "2 H* → H2*", "times": "7", "values": "as above"}, {"step": "H2* → H2(g)", "times": "7", "values": "as above"}]}, "by_thermodynamics": {"about": "Each reactant's most favourable overall reaction by itself or with the film, whatever its rate, among the calculated solids and this network's gases, by rev-vdW-DF2's free energy at 300 °C.", "MoO2(acac)2": {"reaction": "22 Mo(s) + MoO2(acac)2(g) → 10 Mo2C(s) + 3 MoO2(s) + 7 H2(g)", "electronic energy, and free energy at 200, 300 and 400 °C with each gas at 1 bar, in eV": {"rev-vdW-DF2": [-9.83, -14.19, -14.71, -15.26], "r²SCAN+rVV10": [-9.15, -13.51, -14.02, -14.58], "optB88-vdW": [-9.86, -14.22, -14.74, -15.29], "RPBE": [-4.79, -9.15, -9.66, -10.22]}, "agreement": "The functionals agree on the sign at 300 °C, where they differ by up to 5.08 eV, or 38% of its mean size."}, "NH3": {"reaction": "2 Mo(s) + NH3(g) → Mo2N(s) + 3/2 H2(g)", "electronic energy, and free energy at 200, 300 and 400 °C with each gas at 1 bar, in eV": {"rev-vdW-DF2": [-0.29, -0.78, -0.82, -0.86], "r²SCAN+rVV10": [-0.12, -0.61, -0.64, -0.69], "optB88-vdW": [-0.35, -0.84, -0.88, -0.92], "RPBE": [0.37, -0.12, -0.16, -0.2]}, "agreement": "The functionals agree on the sign at 300 °C, where they differ by up to 0.72 eV, or 115% of its mean size."}}, "decomposition_in_the_gas": {"method": "Single points in Gaussian bases in our DFT code, on PBE0-D3(BJ) structures, for the single steps that a search with the learned potential OrbMol-v2 found likeliest. Saddles have transition-state theory's rates, and bonds that break without one a ceiling, from rejoining at every collision. The rates are for 10 Pa of the vapour in 100 Pa of N2, and are forward ones alone, so less is lost where the products rejoin. Surfaces, chains and routes of several steps aren't counted, and can be far faster. Against 5 measured rates of silanes' and aluminium alkyls' eliminations at high pressure, the rates were off by a mean factor of 18.1 in ωB97M-V, 19.8 in PBE0-D3(BJ) and 86.0 in r²SCAN-D4. As free-energy barriers, in ωB97M-V, 8 differences between them of over 0.2 eV (0.68 on average) were 29% off, and 100% had the right sign. So ωB97M-V missed our pass mark (tenfold, with differences under 50% off and 85% right in sign). No transition metal's rate was checked, nor the slowing at low pressure. These rates aren't in the simulation.", "MoO2(acac)2": {"fastest_at_400_°C": "MoO2(acac)2 → MoO2(CH3C(O)CHC(CH2)O) + Hacac", "log10 of the calculated channels' forward rate per second at 200, 300 and 400 °C": {"ωB97M-V": [-7.6, -4.1, -1.4], "PBE0-D3(BJ)": [-6.2, -2.9, -0.6], "r²SCAN-D4": [-5.9, -2.7, -0.4], "ωB97M(2)": [-8.1, -4.5, -2.0], "CCSD(T)": [-8.0, -4.4, -1.9]}}, "NH3": {"fastest_at_400_°C": "NH3 → NH2 + H", "log10 of a ceiling on the calculated channels' forward rate per second at 200, 300 and 400 °C": {"ωB97M-V": [-38.2, -29.6, -23.6], "PBE0-D3(BJ)": [-36.8, -28.6, -22.7], "r²SCAN-D4": [-36.3, -28.1, -22.3], "ωB97M(2)": [-38.4, -29.8, -23.8], "CCSD(T)": [-37.9, -29.4, -23.5]}}}}, "simulated_growth": {"about": "Simulated every 25 °C. Growth is the metal's atoms a nm² in the last cycle, and counts from 0.15. It's unlimited, as in chemical vapour deposition, if it's over 30 or if a dose of the precursor by itself still deposits over a quarter as much after 200 to 1,900 s of it, on the shared steps, which lack any traps or routes that this cycle's add. That deposit may then still be changing, by tenfold or more. What one reactant deposits otherwise is named at about that share, and etching is a net loss of the metal. Such rates assume an endless supply of gas. Self-limited growth needn't be saturated, since the cycle may clear the residues that stop a reactant by itself. A window is where growth is self-limited, the metal's share of the deposit is within 9 at.% of the film's, the precursor doesn't go on depositing with its residues, and no foreign solid is named. One is named only if it's favoured at the end of every dose (in unlimited growth, of the precursor's), among the elements and the incomplete set of compounds, nearly all binary, that were calculated. The face also has to hold over one atom a nm² of each of its foreign elements, even if only in whole ligands, so a solid may be favoured within a window too. Of several, the one that gains most for each of its atoms is named, though another may be more stable. Wherever growth passed those tests as self-limited, up to five cycles were also run with the precursor's dose 100 times as long, and likewise with that of any co-reactant with Al or Zn. The precursor's part of a deposit is its metal, and that co-reactant's is all the rest. Unless that part was then under 4.5 atoms a nm², or under 7.5 times the usual growth, whole runs followed with the dose 10 and 100 times as long, and one that swings gives its mean. A rise from one length to the next is steep if each usual dose's length adds over 0.15 atoms a nm², and over a quarter of the usual growth. Growth doesn't count as self-limited where that part passes 45 atoms a nm² (80 for the precursor on a metal, with a co-reactant of Si or B, or with one of Al or Zn where the precursor alone deposits under 0.15) with or after a steep rise, even if it then levels off. Where the hundredfold dose gave under 45, but over 13.5 and over 22.5 times the usual growth, a dose 1,000 times as long was run too, which counts only if its own rise is steep. All those runs start from the clean face, which a longer dose can poison sooner, so a rise can be missed. The amounts are given up to 400 °C, and not for the further runs. All four functionals put every checked deposition from a halide, a carbonyl or RuO4 too far uphill, by about half of its enthalpy's mean size, so a lack of growth, or etching, may be false even where they agree.", "doubt": "In the model all sites are alike, and each fragment and top has the best place that was found, so on this face every site can act as the step's edge, and the terraces have no paths of their own. As the precursor lands, a ligand already lets go of much of its hold on the metal, so its binding includes that, and its first barriers aren't those of the whole molecule. Whether a search finds such a form is partly chance, and can make similar precursors' binding differ by over 2 eV. The precursor's carbon has no sink in the model's main runs, so any that stays shuts the face, and limits the growth by assumption. A lack of deposition by the precursor alone, or a window's upper end, is therefore no sign that it's stable. In the other limit, if its carbon can also become graphite with no barrier, which may be too easy, the precursor alone first goes on depositing at 500 °C in rev-vdW-DF2. Only bare C atoms and chains become graphite, so any other fragments can jam the face, and delay that by over 100 K. Near or below the simulated amounts of C* and N*, DFT's layers rebuild the face or react, so their saturation is unsure, and a real face may go on reacting.", "rev-vdW-DF2": {"outcomes": {"50 to 75 °C": "no growth of Mo, with solid MoC favoured", "100 to 525 °C": "no growth of Mo, with solid C favoured", "550 to 600 °C": "self-limited growth, with solid C favoured", "625 to 650 °C": "self-limited growth, with solid MoC favoured"}, "°C": [100, 150, 200, 250, 300, 350, 400], "Mo in a cycle": [0, 0, 0, 0, 0, 0, 0], "Mo from the precursor alone, with no sink for its carbon": [0, 0, 0, 0, 0.022, 0, 0], "Mo from the precursor alone, if its residues can form solids, and its carbon graphite, with no barrier": [0, 0, 0, 0, 0, 0, 0], "C left in broken ligands by its first dose": [9.3, 8.4, 9.2], "at_400_°C_where_the_cycles_give_no_growth": {"left_on_each_nm2": {"N*": 7.5, "C2*": 4.9, "C*": 2.5}, "most_limiting_step": "HCN* → HCN(g), in the dose and purge of NH3. Its barrier on the bare face is 3.20 eV. Made ten times faster both ways, it raises the growth a few cycles later from 0.0031 to 0.024, the most of 26 tried that pile up no residue. Over the last 20 of 200 more cycles the mean growth is 0.024 with that haste, and 0.0031 without."}}, "r²SCAN+rVV10": {"outcomes": {"50 °C": "no growth of Mo, with solid MoC favoured", "75 to 550 °C": "no growth of Mo, with solid C favoured", "575 to 625 °C": "self-limited growth, with solid C favoured", "650 °C": "self-limited growth, with solid MoC favoured"}, "°C": [100, 150, 200, 250, 300, 350, 400], "Mo in a cycle": [0, 0, 0, 0, 0, 0.0058, 0], "Mo from the precursor alone, with no sink for its carbon": [0, 0, 0, 0, 0, 0.015, 0], "Mo from the precursor alone, if its residues can form solids, and its carbon graphite, with no barrier": [0, 0.0065, 0.0052, 0, 0, 0, 0], "still_changing_in_the_last_cycle": "350 °C", "C left in broken ligands by its first dose": [10, 8.7], "at_400_°C_where_the_cycles_give_no_growth": {"left_on_each_nm2": {"N*": 7.7, "C2*": 6.0, "C*": 0.86, "H*": 0.059}, "most_limiting_step": "HCN* → HCN(g), in the dose and purge of NH3. Its barrier on the bare face is 3.50 eV. Made ten times faster both ways, it raises the growth a few cycles later from 0.0012 to 0.0082, the most of 31 tried that pile up no residue. Over the last 20 of 200 more cycles the mean growth is 0.01 with that haste, and 0.0012 without."}}, "optB88-vdW": {"outcomes": {"50 to 500 °C": "no growth of Mo, with solid C favoured", "525 to 600 °C": "self-limited growth, with solid C favoured", "625 to 650 °C": "self-limited growth, with solid MoC favoured"}, "°C": [100, 150, 200, 250, 300, 350, 400], "Mo in a cycle": [0, 0, 0, 0, 0, 0, 0.0094], "Mo from the precursor alone, with no sink for its carbon": [0, 0, 0, 0, 0.019, 0, 0], "Mo from the precursor alone, if its residues can form solids, and its carbon graphite, with no barrier": [0, 0, 0, 0, 0, 0, 0], "C left in broken ligands by its first dose": [8.2, 8.5], "at_400_°C_where_the_cycles_give_no_growth": {"left_on_each_nm2": {"N*": 7.4, "C2*": 5.2, "C*": 2.1}, "most_limiting_step": "HCN* → HCN(g), in the dose and purge of NH3. Its barrier on the bare face is 3.05 eV. Made ten times faster both ways, it raises the growth a few cycles later from 0.0094 to 0.06, the most of 26 tried that pile up no residue. Over the last 20 of 200 more cycles the mean growth is 0.06 with that haste, and 0.0094 without."}}, "RPBE": {"outcomes": {"50 to 125 °C": "no growth of Mo, with solid Mo2C favoured", "150 to 250 °C": "no growth of Mo, with solid C favoured", "275 to 650 °C": "no growth of Mo, with solid Mo2C favoured"}, "°C": [100, 150, 200, 250, 300, 350, 400], "Mo in a cycle": [0, 0, 0, 0, 0, 0.012, 0], "Mo from the precursor alone, with no sink for its carbon": [0, 0, 0, 0, 0, 0.016, 0], "Mo from the precursor alone, if its residues can form solids, and its carbon graphite, with no barrier": [0, 0, -0.0098, 0, 0, 0, 0.12], "still_changing_in_the_last_cycle": "350 °C", "C left in broken ligands by its first dose": [8.9, 10, 9.9, 9.8, 7.7, 6.8, 6.1], "at_400_°C_where_the_cycles_give_no_growth": {"left_on_each_nm2": {"N*": 5.4, "C*": 4.7, "C2*": 2.6}, "most_limiting_step": "HCN* → HCN(g), in the dose and purge of NH3. Its barrier on the bare face is 2.45 eV. Made ten times faster both ways, it raises the growth a few cycles later from 0.00015 to 0.00064, the most of 23 tried that pile up no residue. Over the last 20 of 200 more cycles the mean growth is 0.001 with that haste, and 0.00014 without."}}, "rev-vdW-DF2, if every adsorbate crowds every other": {"50 °C": "no growth of Mo, with solid MoC favoured", "75 °C": "no growth of Mo, with solid C favoured", "100 to 125 °C": "no growth of Mo, with solid MoC favoured", "150 to 650 °C": "no growth of Mo, with solid C favoured"}}, "one_simulated_cycle": {"about": "Cycle 4 of rev-vdW-DF2's simulation at 550 °C, on each nm². Only the largest amounts are given.", "doses": [{"dose": "MoO2(acac)2", "gases_given_off_less_taken_up": {"H2(g)": 1.1, "CO(g)": 0.98, "MoO2(acac)2(g)": -0.16, "N2(g)": 0.088}, "left_after_its_purge": {"N*": 5.5, "C2*": 4.4, "C*": 3.2}}, {"dose": "NH3", "gases_given_off_less_taken_up": {"H2(g)": 12000, "NH3(g)": -8100, "N2(g)": 4100, "HCN(g)": 0.66}, "left_after_its_purge": {"N*": 5.7, "C*": 3.8, "C2*": 3.7}}]}, "simulated_window_up_to_400_°C": {"rev-vdW-DF2": "none", "r²SCAN+rVV10": "none", "optB88-vdW": "none", "RPBE": "none", "agreement": "No functional has one.", "rev-vdW-DF2, if every adsorbate crowds every other": "none"}}